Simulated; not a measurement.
{"material": "amorphous In₀.₇B₀.₃O₁.₀₉N₀.₂₇ on 4H-SiC", "family": "amorphous insulators on GaN and silicon carbide", "design": {"channel": "4H-SiC", "host": "In", "guest": "B", "share": 0.3, "nitrogen": 0.2}, "what": "one periodic stack of amorphous In₀.₇B₀.₃O₁.₀₉N₀.₂₇ and 4H-SiC(0001), with two interfaces", "formula": "In35B15C120H24N16O63Si120", "method": "Quenched from the melt with the learned potential PET-MAD, and partly relaxed in r²SCAN with the channel's inner planes held. The barriers use this stack's line-up, HSE06 edges for the channel, and dielectric-dependent PBE0 edges for the vibrating glass. The channel is two mirrored halves, whose backs are capped with hydrogen and face each other across a gap.", "check_against_measurements": {"summary": "Barriers for holes were compared with 18 photoemission values from three groups, mostly of simple oxides on GaN. A change of insulator within one group's values was 0.63 eV off, against 1.03 eV for predicting no change, but among the metal oxides alone it was hardly better than predicting no change. Barriers for electrons failed the same check (1.6 eV off, no better than no change), and oxynitrides, the interface's own dipole and the other properties are unchecked.", "properties": {"barrier for holes": {"bar": "missed, with an error in a change of 0.63 eV, where 0.5 was allowed and predicting no change gives 1.03", "least_change_taken_as_resolved": "0.65 eV"}}, "failed": {"barrier for electrons": "an error in a change of 1.63 eV, against a bar of 0.50 and 1.60 for predicting no change"}}, "caveats": ["By our own rule, a cell is partly crystallised if its cations' strongest Bragg peak is over half a perfect crystal's. Glassy ones have 0.15 to 0.4 of it, and some lie between.", "The hybrid's gaps of these glasses can miss those of real films by about 2 eV either way. Silica's is 9.9 eV against a measured 8.9 (Afanas'ev and Stesmans, 2000), and MgO's barriers on GaN are 2.3 eV for holes and 0.1 for electrons, against a measured 1.2 and 2.8 (Supardan and colleagues, 2019)."], "caution": "Some of these results are doubtful; see the notes after them.", "quench_ps": 13.8, "partly_crystallised": false, "strongest_bragg_peak_of_the_cations": 0.252, "barriers_ev": {"electrons": -2.158, "holes": 1.929}, "r2scan_gap_at_one_k_point_ev": 0.647, "largest_force_left_ev_angstrom": 0.237, "structure_from_learned_potential": {"lattice_angstrom": [[9.228, 5.328, 0.0], [-9.228, 5.328, 0.0], [0.0, 0.0, 46.977]], "sites_fractional": [["Si", 0.0011, 0.504, 0.5838], ["Si", 0.1674, 0.8359, 0.5852], ["Si", 0.9983, 0.9998, 0.5835], ["Si", 0.1707, 0.3364, 0.5816], ["Si", 0.3343, 0.6616, 0.5832], ["Si", 0.3323, 0.1688, 0.5837], ["Si", 0.4975, 0.4982, 0.579], ["Si", 0.6658, 0.8337, 0.5855], ["Si", 0.4995, 0.001, 0.5846], ["Si", 0.6632, 0.3314, 0.585], ["Si", 0.8282, 0.6644, 0.5832], ["Si", 0.833, 0.1662, 0.5836], ["C", 0.1696, 0.6694, 0.5709], ["C", 0.3329, 0.0014, 0.5708], ["C", 0.1645, 0.1661, 0.5699], ["C", 0.3319, 0.4996, 0.5672], ["C", 0.4996, 0.8324, 0.5712], ["C", 0.4997, 0.3316, 0.5691], ["C", 0.665, 0.6689, 0.5696], ["C", 0.8311, 0.9984, 0.5706], ["C", 0.667, 0.167, 0.5706], ["C", 0.8317, 0.4987, 0.5705], ["C", 0.9989, 0.8328, 0.5706], ["C", 0.0007, 0.3348, 0.5706], ["Si", 0.1673, 0.6676, 0.5304], ["Si", 0.3332, 0.0001, 0.5305], ["Si", 0.1662, 0.1663, 0.5298], ["Si", 0.3326, 0.5001, 0.5284], ["Si", 0.5001, 0.8331, 0.5305], ["Si", 0.5002, 0.3323, 0.5295], ["Si", 0.6668, 0.668, 0.5296], ["Si", 0.8324, 0.9992, 0.5302], ["Si", 0.6666, 0.1669, 0.5304], ["Si", 0.8328, 0.4994, 0.5303], ["Si", 0.0001, 0.8332, 0.5303], ["Si", 0.9998, 0.3336, 0.53], ["C", 0.1667, 0.5, 0.5165], ["C", 0.3333, 0.8333, 0.5165], ["C", 0.1667, 1.0, 0.5165], ["C", 0.3333, 0.3333, 0.5165], ["C", 0.5, 0.6667, 0.5165], ["C", 0.5, 0.1667, 0.5165], ["C", 0.6667, 0.5, 0.5165], ["C", 0.8333, 0.8333, 0.5165], ["C", 0.6667, 1.0, 0.5165], ["C", 0.8333, 0.3333, 0.5165], ["C", 0.0, 0.6667, 0.5165], ["C", 0.0, 0.1667, 0.5165], ["Si", 0.1667, 0.5, 0.4762], ["Si", 0.3333, 0.8333, 0.4762], ["Si", 0.1667, 1.0, 0.4762], ["Si", 0.3333, 0.3333, 0.4762], ["Si", 0.5, 0.6667, 0.4762], ["Si", 0.5, 0.1667, 0.4762], ["Si", 0.6667, 0.5, 0.4762], ["Si", 0.8333, 0.8333, 0.4762], ["Si", 0.6667, 1.0, 0.4762], ["Si", 0.8333, 0.3333, 0.4762], ["Si", 0.0, 0.6667, 0.4762], ["Si", 0.0, 0.1667, 0.4762], ["C", 0.1667, 0.6667, 0.4627], ["C", 0.3333, 0.0, 0.4627], ["C", 0.1667, 0.1667, 0.4627], ["C", 0.3333, 0.5, 0.4627], ["C", 0.5, 0.8333, 0.4627], ["C", 0.5, 0.3333, 0.4627], ["C", 0.6667, 0.6667, 0.4627], ["C", 0.8333, 0.0, 0.4627], ["C", 0.6667, 0.1667, 0.4627], ["C", 0.8333, 0.5, 0.4627], ["C", 0.0, 0.8333, 0.4627], ["C", 0.0, 0.3333, 0.4627], ["Si", 0.1667, 0.6667, 0.4225], ["Si", 0.3333, 0.0, 0.4225], ["Si", 0.1667, 0.1667, 0.4225], ["Si", 0.3333, 0.5, 0.4225], ["Si", 0.5, 0.8333, 0.4225], ["Si", 0.5, 0.3333, 0.4225], ["Si", 0.6667, 0.6667, 0.4225], ["Si", 0.8333, 0.0, 0.4225], ["Si", 0.6667, 0.1667, 0.4225], ["Si", 0.8333, 0.5, 0.4225], ["Si", 0.0, 0.8333, 0.4225], ["Si", 0.0, 0.3333, 0.4225], ["C", 1.0, 0.5, 0.4093], ["C", 0.1667, 0.8333, 0.4093], ["C", 0.0, 0.0, 0.4093], ["C", 0.1667, 0.3333, 0.4093], ["C", 0.3333, 0.6667, 0.4093], ["C", 0.3333, 0.1667, 0.4093], ["C", 0.5, 0.5, 0.4093], ["C", 0.6667, 0.8333, 0.4093], ["C", 0.5, 1.0, 0.4093], ["C", 0.6667, 0.3333, 0.4093], ["C", 0.8333, 0.6667, 0.4093], ["C", 0.8333, 0.1667, 0.4093], ["Si", 1.0, 0.5, 0.369], ["Si", 0.1667, 0.8333, 0.369], ["Si", 0.0, 0.0, 0.369], ["Si", 0.1667, 0.3333, 0.369], ["Si", 0.3333, 0.6667, 0.369], ["Si", 0.3333, 0.1667, 0.369], ["Si", 0.5, 0.5, 0.369], ["Si", 0.6667, 0.8333, 0.369], ["Si", 0.5, 1.0, 0.369], ["Si", 0.6667, 0.3333, 0.369], ["Si", 0.8333, 0.6667, 0.369], ["Si", 0.8333, 0.1667, 0.369], ["C", 0.1667, 0.6667, 0.3555], ["C", 0.3333, 0.0, 0.3555], ["C", 0.1667, 0.1667, 0.3555], ["C", 0.3333, 0.5, 0.3555], ["C", 0.5, 0.8333, 0.3555], ["C", 0.5, 0.3333, 0.3555], ["C", 0.6667, 0.6667, 0.3555], ["C", 0.8333, 0.0, 0.3555], ["C", 0.6667, 0.1667, 0.3555], ["C", 0.8333, 0.5, 0.3555], ["C", 0.0, 0.8333, 0.3555], ["C", 0.0, 0.3333, 0.3555], ["H", 0.1667, 0.6667, 0.3328], ["H", 0.3333, 0.0, 0.3328], ["H", 0.1667, 0.1667, 0.3328], ["H", 0.3333, 0.5, 0.3328], ["H", 0.5, 0.8333, 0.3328], ["H", 0.5, 0.3333, 0.3328], ["H", 0.6667, 0.6667, 0.3328], ["H", 0.8333, 0.0, 0.3328], ["H", 0.6667, 0.1667, 0.3328], ["H", 0.8333, 0.5, 0.3328], ["H", 0.0, 0.8333, 0.3328], ["H", 0.0, 0.3333, 0.3328], ["Si", 0.9996, 0.5034, 0.9998], ["Si", 0.1656, 0.8359, 0.0012], ["Si", 0.9989, 0.0067, 0.9991], ["Si", 0.1662, 0.3366, 0.9993], ["Si", 0.334, 0.6733, 0.9976], ["Si", 0.3327, 0.1675, 0.9995], ["Si", 0.5036, 0.4988, 0.9998], ["Si", 0.6647, 0.8343, 0.9993], ["Si", 0.5012, 0.0033, 0.9997], ["Si", 0.6646, 0.3372, 0.001], ["Si", 0.842, 0.6757, 0.999], ["Si", 0.8308, 0.1674, 0.0001], ["C", 0.1668, 0.6694, 0.0132], ["C", 0.3326, 0.0012, 0.0133], ["C", 0.1663, 0.17, 0.0129], ["C", 0.3357, 0.5043, 0.0113], ["C", 0.4995, 0.8351, 0.0133], ["C", 0.4975, 0.3325, 0.0145], ["C", 0.6703, 0.6685, 0.0122], ["C", 0.832, 0.0014, 0.0133], ["C", 0.6669, 0.171, 0.0134], ["C", 0.8339, 0.5054, 0.013], ["C", 0.0017, 0.8406, 0.0135], ["C", 0.9997, 0.3357, 0.0132], ["Si", 0.1672, 0.6672, 0.0533], ["Si", 0.3333, 0.0001, 0.0534], ["Si", 0.1664, 0.1672, 0.0532], ["Si", 0.3339, 0.5011, 0.0526], ["Si", 0.4996, 0.8333, 0.0531], ["Si", 0.4992, 0.3329, 0.0539], ["Si", 0.6676, 0.6669, 0.0529], ["Si", 0.8331, 0.0001, 0.0533], ["Si", 0.6666, 0.1672, 0.0534], ["Si", 0.8335, 0.5013, 0.0533], ["Si", 0.0001, 0.8347, 0.0536], ["Si", 1.0, 0.3336, 0.0533], ["C", 0.1667, 0.5, 0.0669], ["C", 0.3333, 0.8333, 0.0669], ["C", 0.1667, 1.0, 0.0669], ["C", 0.3333, 0.3333, 0.0669], ["C", 0.5, 0.6667, 0.0669], ["C", 0.5, 0.1667, 0.0669], ["C", 0.6667, 0.5, 0.0669], ["C", 0.8333, 0.8333, 0.0669], ["C", 0.6667, 1.0, 0.0669], ["C", 0.8333, 0.3333, 0.0669], ["C", 0.0, 0.6667, 0.0669], ["C", 0.0, 0.1667, 0.0669], ["Si", 0.1667, 0.5, 0.1072], ["Si", 0.3333, 0.8333, 0.1072], ["Si", 0.1667, 1.0, 0.1072], ["Si", 0.3333, 0.3333, 0.1072], ["Si", 0.5, 0.6667, 0.1072], ["Si", 0.5, 0.1667, 0.1072], ["Si", 0.6667, 0.5, 0.1072], ["Si", 0.8333, 0.8333, 0.1072], ["Si", 0.6667, 1.0, 0.1072], ["Si", 0.8333, 0.3333, 0.1072], ["Si", 0.0, 0.6667, 0.1072], ["Si", 0.0, 0.1667, 0.1072], ["C", 0.1667, 0.6667, 0.1206], ["C", 0.3333, 0.0, 0.1206], ["C", 0.1667, 0.1667, 0.1206], ["C", 0.3333, 0.5, 0.1206], ["C", 0.5, 0.8333, 0.1206], ["C", 0.5, 0.3333, 0.1206], ["C", 0.6667, 0.6667, 0.1206], ["C", 0.8333, 0.0, 0.1206], ["C", 0.6667, 0.1667, 0.1206], ["C", 0.8333, 0.5, 0.1206], ["C", 0.0, 0.8333, 0.1206], ["C", 0.0, 0.3333, 0.1206], ["Si", 0.1667, 0.6667, 0.1608], ["Si", 0.3333, 0.0, 0.1608], ["Si", 0.1667, 0.1667, 0.1608], ["Si", 0.3333, 0.5, 0.1608], ["Si", 0.5, 0.8333, 0.1608], ["Si", 0.5, 0.3333, 0.1608], ["Si", 0.6667, 0.6667, 0.1608], ["Si", 0.8333, 0.0, 0.1608], ["Si", 0.6667, 0.1667, 0.1608], ["Si", 0.8333, 0.5, 0.1608], ["Si", 0.0, 0.8333, 0.1608], ["Si", 0.0, 0.3333, 0.1608], ["C", 1.0, 0.5, 0.1741], ["C", 0.1667, 0.8333, 0.1741], ["C", 0.0, 0.0, 0.1741], ["C", 0.1667, 0.3333, 0.1741], ["C", 0.3333, 0.6667, 0.1741], ["C", 0.3333, 0.1667, 0.1741], ["C", 0.5, 0.5, 0.1741], ["C", 0.6667, 0.8333, 0.1741], ["C", 0.5, 1.0, 0.1741], ["C", 0.6667, 0.3333, 0.1741], ["C", 0.8333, 0.6667, 0.1741], ["C", 0.8333, 0.1667, 0.1741], ["Si", 1.0, 0.5, 0.2144], ["Si", 0.1667, 0.8333, 0.2144], ["Si", 0.0, 0.0, 0.2144], ["Si", 0.1667, 0.3333, 0.2144], ["Si", 0.3333, 0.6667, 0.2144], ["Si", 0.3333, 0.1667, 0.2144], ["Si", 0.5, 0.5, 0.2144], ["Si", 0.6667, 0.8333, 0.2144], ["Si", 0.5, 1.0, 0.2144], ["Si", 0.6667, 0.3333, 0.2144], ["Si", 0.8333, 0.6667, 0.2144], ["Si", 0.8333, 0.1667, 0.2144], ["C", 0.1667, 0.6667, 0.2278], ["C", 0.3333, 0.0, 0.2278], ["C", 0.1667, 0.1667, 0.2278], ["C", 0.3333, 0.5, 0.2278], ["C", 0.5, 0.8333, 0.2278], ["C", 0.5, 0.3333, 0.2278], ["C", 0.6667, 0.6667, 0.2278], ["C", 0.8333, 0.0, 0.2278], ["C", 0.6667, 0.1667, 0.2278], ["C", 0.8333, 0.5, 0.2278], ["C", 0.0, 0.8333, 0.2278], ["C", 0.0, 0.3333, 0.2278], ["H", 0.1667, 0.6667, 0.2506], ["H", 0.3333, 0.0, 0.2506], ["H", 0.1667, 0.1667, 0.2506], ["H", 0.3333, 0.5, 0.2506], ["H", 0.5, 0.8333, 0.2506], ["H", 0.5, 0.3333, 0.2506], ["H", 0.6667, 0.6667, 0.2506], ["H", 0.8333, 0.0, 0.2506], ["H", 0.6667, 0.1667, 0.2506], ["H", 0.8333, 0.5, 0.2506], ["H", 0.0, 0.8333, 0.2506], ["H", 0.0, 0.3333, 0.2506], ["O", 0.3962, 0.1802, 0.6701], ["O", 0.1727, 0.7515, 0.9046], ["N", 0.4214, 0.8482, 0.6756], ["O", 0.1559, 0.3314, 0.964], ["B", 0.0175, 0.7939, 0.9514], ["O", 0.6467, 0.3222, 0.6193], ["O", 0.5802, 0.4037, 0.9233], ["N", 0.4391, 0.8095, 0.7464], ["N", 0.6315, 0.6687, 0.767], ["O", 0.9251, 0.5613, 0.908], ["O", 0.364, 0.7065, 0.8116], ["In", 0.5523, 0.8, 0.7829], ["In", 0.8518, 0.9141, 0.8235], ["O", 0.5209, 0.4821, 0.9653], ["In", 0.3674, 0.9569, 0.754], ["N", 0.7178, 0.4983, 0.6777], ["B", 0.9942, 0.4549, 0.8479], ["In", 0.3855, 0.2037, 0.7143], ["O", 0.423, 0.4259, 0.7168], ["B", 0.3781, 0.6649, 0.8397], ["O", 0.8896, 0.8385, 0.7818], ["In", 0.236, 0.3911, 0.6929], ["O", 0.3196, 0.0939, 0.8517], ["O", 0.1808, 0.5423, 0.7048], ["B", 0.5534, 0.0478, 0.901], ["O", 0.2549, 0.9469, 0.7953], ["O", 0.7739, 0.0379, 0.7344], ["O", 0.0092, 0.5137, 0.6183], ["O", 0.1114, 0.4996, 0.9075], ["N", 0.7949, 0.3141, 0.737], ["N", 0.8371, 0.6975, 0.7368], ["O", 0.4719, 0.4892, 0.6134], ["O", 0.9966, 0.0015, 0.6188], ["O", 0.6649, 0.2963, 0.8281], ["O", 0.1481, 0.8328, 0.9651], ["O", 0.1125, 0.9073, 0.8761], ["N", 0.1046, 0.6772, 0.7618], ["In", 0.9862, 0.3455, 0.9422], ["In", 0.1802, 0.1764, 0.9394], ["In", 0.7456, 0.5867, 0.9026], ["O", 0.8555, 0.4056, 0.8601], ["In", 0.0213, 0.8414, 0.7118], ["O", 0.0928, 0.2617, 0.7299], ["O", 0.6603, 0.781, 0.6865], ["B", 0.1097, 0.8418, 0.9008], ["N", 0.634, 0.4317, 0.8673], ["In", 0.2277, 0.4162, 0.8829], ["O", 0.3416, 0.6234, 0.6179], ["In", 0.4451, 0.2404, 0.8914], ["In", 0.2428, 0.6049, 0.7467], ["O", 0.201, 0.3601, 0.6169], ["O", 0.3315, 0.1686, 0.965], ["O", 0.5406, 0.0985, 0.7811], ["O", 0.8831, 0.7067, 0.9635], ["In", 0.8843, 0.5272, 0.7549], ["In", 0.4359, 0.1524, 0.8123], ["In", 0.6301, 0.8208, 0.8759], ["B", 0.8584, 0.5112, 0.6787], ["B", 0.0649, 0.6007, 0.9067], ["B", 0.1397, 0.2923, 0.7573], ["In", 0.8486, 0.1935, 0.8749], ["O", 0.0856, 0.1856, 0.7793], ["O", 0.4996, 0.9916, 0.6185], ["O", 0.4237, 0.0379, 0.9087], ["B", 0.7708, 0.3726, 0.8052], ["O", 0.9953, 0.5064, 0.9655], ["O", 0.5028, 0.011, 0.9658], ["O", 0.8287, 0.1622, 0.9654], ["B", 0.7855, 0.7381, 0.7626], ["O", 0.0729, 0.5892, 0.8382], ["N", 0.3463, 0.5149, 0.8447], ["O", 0.3254, 0.6812, 0.9631], ["O", 0.6441, 0.1612, 0.8844], ["B", 0.7165, 0.3782, 0.8532], ["In", 0.5867, 0.9066, 0.7108], ["In", 0.2049, 0.708, 0.6786], ["O", 0.844, 0.1658, 0.6185], ["O", 0.672, 0.8403, 0.6213], ["In", 0.1751, 0.1342, 0.6489], ["O", 0.1619, 0.8391, 0.6198], ["In", 0.5151, 0.0654, 0.6587], ["O", 0.5464, 0.1282, 0.7186], ["O", 0.0387, 0.3524, 0.8524], ["O", 0.8843, 0.3971, 0.6761], ["O", 0.7124, 0.072, 0.6751], ["In", 0.8841, 0.2222, 0.7067], ["O", 0.8066, 0.6581, 0.6173], ["N", 0.254, 0.251, 0.8987], ["O", 0.3308, 0.1825, 0.618], ["O", 0.6609, 0.8283, 0.9652], ["O", 0.4283, 0.764, 0.8607], ["N", 0.9927, 0.6662, 0.6808], ["In", 0.8393, 0.0061, 0.6506], ["In", 0.6551, 0.6017, 0.7075], ["In", 0.9862, 0.3492, 0.6427], ["O", 0.7291, 0.9798, 0.7993], ["In", 0.5473, 0.398, 0.6478], ["O", 0.7645, 0.4844, 0.7937], ["B", 0.6428, 0.2604, 0.7323], ["O", 0.6789, 0.7229, 0.8395], ["N", 0.2124, 0.0111, 0.7343], ["In", 0.552, 0.5047, 0.833], ["In", 0.5045, 0.7269, 0.6531], ["O", 0.0071, 0.9407, 0.6719], ["N", 0.4165, 0.3372, 0.8037], ["In", 0.4751, 0.4483, 0.7637], ["O", 0.6533, 0.3503, 0.9663], ["B", 0.1703, 0.0021, 0.8527], ["In", 0.1064, 0.9988, 0.7756], ["In", 0.168, 0.7181, 0.804], ["In", 0.3669, 0.856, 0.9384], ["N", 0.3826, 0.4873, 0.6578], ["B", 0.3415, 0.482, 0.6272], ["O", 0.9967, 0.0131, 0.9635], ["O", 0.8651, 0.3273, 0.7988], ["In", 0.2296, 0.3674, 0.8108], ["O", 0.5821, 0.9399, 0.9105], ["N", 0.252, 0.4345, 0.7671], ["O", 0.7358, 0.7742, 0.9072], ["O", 0.0321, 0.8485, 0.9236], ["N", 0.0383, 0.2221, 0.6695], ["O", 0.5757, 0.3369, 0.7411], ["B", 0.5787, 0.406, 0.9524], ["O", 0.8094, 0.0026, 0.8592], ["In", 0.9741, 0.7702, 0.6433], ["In", 0.7937, 0.9748, 0.9371], ["In", 0.7585, 0.1454, 0.7717], ["O", 0.9311, 0.172, 0.9137], ["O", 0.079, 0.9966, 0.8311]]}, "structure_after_r2scan": {"lattice_angstrom": [[9.228, 5.328, 0.0], [-9.228, 5.328, 0.0], [0.0, 0.0, 46.977]], "sites_fractional": [["Si", 0.9995, 0.5007, 0.5842], ["Si", 0.167, 0.8337, 0.5843], ["Si", 0.0011, 0.9987, 0.583], ["Si", 0.1695, 0.3339, 0.5814], ["Si", 0.3353, 0.659, 0.5843], ["Si", 0.336, 0.1698, 0.5828], ["Si", 0.4975, 0.4967, 0.5792], ["Si", 0.6661, 0.8308, 0.5854], ["Si", 0.4995, 0.9993, 0.5855], ["Si", 0.6655, 0.3312, 0.5842], ["Si", 0.8284, 0.664, 0.5829], ["Si", 0.8323, 0.1634, 0.5835], ["C", 0.1693, 0.6664, 0.5719], ["C", 0.3333, 0.9998, 0.5709], ["C", 0.1667, 0.1657, 0.5697], ["C", 0.3318, 0.4983, 0.5675], ["C", 0.4994, 0.8308, 0.5719], ["C", 0.5015, 0.3319, 0.5687], ["C", 0.6647, 0.6668, 0.5696], ["C", 0.8323, 0.9966, 0.5708], ["C", 0.6664, 0.1643, 0.5707], ["C", 0.8334, 0.4988, 0.5704], ["C", 0.9996, 0.8312, 0.5702], ["C", 0.9997, 0.333, 0.5708], ["Si", 0.1675, 0.6669, 0.5305], ["Si", 0.3334, 0.9998, 0.5303], ["Si", 0.1667, 0.1663, 0.5296], ["Si", 0.3327, 0.5, 0.5285], ["Si", 0.4999, 0.8327, 0.5307], ["Si", 0.5004, 0.3324, 0.5292], ["Si", 0.6666, 0.6675, 0.5295], ["Si", 0.8325, 0.9987, 0.5302], ["Si", 0.6664, 0.1661, 0.5304], ["Si", 0.8334, 0.4995, 0.5301], ["Si", 0.0001, 0.8329, 0.53], ["Si", 0.9996, 0.3334, 0.53], ["C", 0.1667, 0.5, 0.5165], ["C", 0.3333, 0.8333, 0.5165], ["C", 0.1667, 1.0, 0.5165], ["C", 0.3333, 0.3333, 0.5165], ["C", 0.5, 0.6667, 0.5165], ["C", 0.5, 0.1667, 0.5165], ["C", 0.6667, 0.5, 0.5165], ["C", 0.8333, 0.8333, 0.5165], ["C", 0.6667, 1.0, 0.5165], ["C", 0.8333, 0.3333, 0.5165], ["C", 0.0, 0.6667, 0.5165], ["C", 0.0, 0.1667, 0.5165], ["Si", 0.1667, 0.5, 0.4762], ["Si", 0.3333, 0.8333, 0.4762], ["Si", 0.1667, 1.0, 0.4762], ["Si", 0.3333, 0.3333, 0.4762], ["Si", 0.5, 0.6667, 0.4762], ["Si", 0.5, 0.1667, 0.4762], ["Si", 0.6667, 0.5, 0.4762], ["Si", 0.8333, 0.8333, 0.4762], ["Si", 0.6667, 1.0, 0.4762], ["Si", 0.8333, 0.3333, 0.4762], ["Si", 0.0, 0.6667, 0.4762], ["Si", 0.0, 0.1667, 0.4762], ["C", 0.1667, 0.6667, 0.4627], ["C", 0.3333, 0.0, 0.4627], ["C", 0.1667, 0.1667, 0.4627], ["C", 0.3333, 0.5, 0.4627], ["C", 0.5, 0.8333, 0.4627], ["C", 0.5, 0.3333, 0.4627], ["C", 0.6667, 0.6667, 0.4627], ["C", 0.8333, 0.0, 0.4627], ["C", 0.6667, 0.1667, 0.4627], ["C", 0.8333, 0.5, 0.4627], ["C", 0.0, 0.8333, 0.4627], ["C", 0.0, 0.3333, 0.4627], ["Si", 0.1667, 0.6667, 0.4225], ["Si", 0.3333, 0.0, 0.4225], ["Si", 0.1667, 0.1667, 0.4225], ["Si", 0.3333, 0.5, 0.4225], ["Si", 0.5, 0.8333, 0.4225], ["Si", 0.5, 0.3333, 0.4225], ["Si", 0.6667, 0.6667, 0.4225], ["Si", 0.8333, 0.0, 0.4225], ["Si", 0.6667, 0.1667, 0.4225], ["Si", 0.8333, 0.5, 0.4225], ["Si", 0.0, 0.8333, 0.4225], ["Si", 0.0, 0.3333, 0.4225], ["C", 1.0, 0.5, 0.4093], ["C", 0.1667, 0.8333, 0.4093], ["C", 0.0, 0.0, 0.4093], ["C", 0.1667, 0.3333, 0.4093], ["C", 0.3333, 0.6667, 0.4093], ["C", 0.3333, 0.1667, 0.4093], ["C", 0.5, 0.5, 0.4093], ["C", 0.6667, 0.8333, 0.4093], ["C", 0.5, 1.0, 0.4093], ["C", 0.6667, 0.3333, 0.4093], ["C", 0.8333, 0.6667, 0.4093], ["C", 0.8333, 0.1667, 0.4093], ["Si", 1.0, 0.5, 0.369], ["Si", 0.1667, 0.8333, 0.369], ["Si", 0.0, 0.0, 0.369], ["Si", 0.1667, 0.3333, 0.369], ["Si", 0.3333, 0.6667, 0.369], ["Si", 0.3333, 0.1667, 0.369], ["Si", 0.5, 0.5, 0.369], ["Si", 0.6667, 0.8333, 0.369], ["Si", 0.5, 1.0, 0.369], ["Si", 0.6667, 0.3333, 0.369], ["Si", 0.8333, 0.6667, 0.369], ["Si", 0.8333, 0.1667, 0.369], ["C", 0.1667, 0.6667, 0.3555], ["C", 0.3333, 0.0, 0.3555], ["C", 0.1667, 0.1667, 0.3555], ["C", 0.3333, 0.5, 0.3555], ["C", 0.5, 0.8333, 0.3555], ["C", 0.5, 0.3333, 0.3555], ["C", 0.6667, 0.6667, 0.3555], ["C", 0.8333, 0.0, 0.3555], ["C", 0.6667, 0.1667, 0.3555], ["C", 0.8333, 0.5, 0.3555], ["C", 0.0, 0.8333, 0.3555], ["C", 0.0, 0.3333, 0.3555], ["H", 0.1667, 0.6667, 0.3328], ["H", 0.3333, 0.0, 0.3328], ["H", 0.1667, 0.1667, 0.3328], ["H", 0.3333, 0.5, 0.3328], ["H", 0.5, 0.8333, 0.3328], ["H", 0.5, 0.3333, 0.3328], ["H", 0.6667, 0.6667, 0.3328], ["H", 0.8333, 0.0, 0.3328], ["H", 0.6667, 0.1667, 0.3328], ["H", 0.8333, 0.5, 0.3328], ["H", 0.0, 0.8333, 0.3328], ["H", 0.0, 0.3333, 0.3328], ["Si", 0.9998, 0.5016, 0.0003], ["Si", 0.1649, 0.8334, 0.0011], ["Si", 0.9983, 0.0028, 0.9999], ["Si", 0.1651, 0.3339, 0.9993], ["Si", 0.3326, 0.6694, 0.9982], ["Si", 0.3332, 0.1657, 0.0], ["Si", 0.5015, 0.4954, 0.9994], ["Si", 0.6621, 0.8311, 0.9995], ["Si", 0.5012, 0.0023, 0.9999], ["Si", 0.6649, 0.3367, 0.0013], ["Si", 0.8411, 0.6715, 0.9995], ["Si", 0.8312, 0.1692, 0.0009], ["C", 0.1668, 0.6678, 0.0133], ["C", 0.3325, 0.9992, 0.0132], ["C", 0.1659, 0.1678, 0.0129], ["C", 0.3347, 0.5013, 0.0113], ["C", 0.4984, 0.8333, 0.0132], ["C", 0.4974, 0.3313, 0.0147], ["C", 0.6687, 0.666, 0.0117], ["C", 0.8305, 0.9998, 0.0129], ["C", 0.6662, 0.1699, 0.0136], ["C", 0.8341, 0.5029, 0.0134], ["C", 0.001, 0.838, 0.0138], ["C", 0.0002, 0.3346, 0.0135], ["Si", 0.1671, 0.667, 0.0534], ["Si", 0.3331, 0.9996, 0.0535], ["Si", 0.1664, 0.1668, 0.0533], ["Si", 0.3336, 0.5003, 0.0527], ["Si", 0.4994, 0.833, 0.0533], ["Si", 0.4992, 0.3327, 0.054], ["Si", 0.6671, 0.6662, 0.0529], ["Si", 0.8327, 0.9998, 0.0534], ["Si", 0.6664, 0.1671, 0.0537], ["Si", 0.8334, 0.5008, 0.0536], ["Si", 0.0001, 0.8343, 0.0538], ["Si", 0.0002, 0.3336, 0.0535], ["C", 0.1667, 0.5, 0.0669], ["C", 0.3333, 0.8333, 0.0669], ["C", 0.1667, 1.0, 0.0669], ["C", 0.3333, 0.3333, 0.0669], ["C", 0.5, 0.6667, 0.0669], ["C", 0.5, 0.1667, 0.0669], ["C", 0.6667, 0.5, 0.0669], ["C", 0.8333, 0.8333, 0.0669], ["C", 0.6667, 1.0, 0.0669], ["C", 0.8333, 0.3333, 0.0669], ["C", 0.0, 0.6667, 0.0669], ["C", 0.0, 0.1667, 0.0669], ["Si", 0.1667, 0.5, 0.1072], ["Si", 0.3333, 0.8333, 0.1072], ["Si", 0.1667, 1.0, 0.1072], ["Si", 0.3333, 0.3333, 0.1072], ["Si", 0.5, 0.6667, 0.1072], ["Si", 0.5, 0.1667, 0.1072], ["Si", 0.6667, 0.5, 0.1072], ["Si", 0.8333, 0.8333, 0.1072], ["Si", 0.6667, 1.0, 0.1072], ["Si", 0.8333, 0.3333, 0.1072], ["Si", 0.0, 0.6667, 0.1072], ["Si", 0.0, 0.1667, 0.1072], ["C", 0.1667, 0.6667, 0.1206], ["C", 0.3333, 0.0, 0.1206], ["C", 0.1667, 0.1667, 0.1206], ["C", 0.3333, 0.5, 0.1206], ["C", 0.5, 0.8333, 0.1206], ["C", 0.5, 0.3333, 0.1206], ["C", 0.6667, 0.6667, 0.1206], ["C", 0.8333, 0.0, 0.1206], ["C", 0.6667, 0.1667, 0.1206], ["C", 0.8333, 0.5, 0.1206], ["C", 0.0, 0.8333, 0.1206], ["C", 0.0, 0.3333, 0.1206], ["Si", 0.1667, 0.6667, 0.1608], ["Si", 0.3333, 0.0, 0.1608], ["Si", 0.1667, 0.1667, 0.1608], ["Si", 0.3333, 0.5, 0.1608], ["Si", 0.5, 0.8333, 0.1608], ["Si", 0.5, 0.3333, 0.1608], ["Si", 0.6667, 0.6667, 0.1608], ["Si", 0.8333, 0.0, 0.1608], ["Si", 0.6667, 0.1667, 0.1608], ["Si", 0.8333, 0.5, 0.1608], ["Si", 0.0, 0.8333, 0.1608], ["Si", 0.0, 0.3333, 0.1608], ["C", 1.0, 0.5, 0.1741], ["C", 0.1667, 0.8333, 0.1741], ["C", 0.0, 0.0, 0.1741], ["C", 0.1667, 0.3333, 0.1741], ["C", 0.3333, 0.6667, 0.1741], ["C", 0.3333, 0.1667, 0.1741], ["C", 0.5, 0.5, 0.1741], ["C", 0.6667, 0.8333, 0.1741], ["C", 0.5, 1.0, 0.1741], ["C", 0.6667, 0.3333, 0.1741], ["C", 0.8333, 0.6667, 0.1741], ["C", 0.8333, 0.1667, 0.1741], ["Si", 1.0, 0.5, 0.2144], ["Si", 0.1667, 0.8333, 0.2144], ["Si", 0.0, 0.0, 0.2144], ["Si", 0.1667, 0.3333, 0.2144], ["Si", 0.3333, 0.6667, 0.2144], ["Si", 0.3333, 0.1667, 0.2144], ["Si", 0.5, 0.5, 0.2144], ["Si", 0.6667, 0.8333, 0.2144], ["Si", 0.5, 1.0, 0.2144], ["Si", 0.6667, 0.3333, 0.2144], ["Si", 0.8333, 0.6667, 0.2144], ["Si", 0.8333, 0.1667, 0.2144], ["C", 0.1667, 0.6667, 0.2278], ["C", 0.3333, 0.0, 0.2278], ["C", 0.1667, 0.1667, 0.2278], ["C", 0.3333, 0.5, 0.2278], ["C", 0.5, 0.8333, 0.2278], ["C", 0.5, 0.3333, 0.2278], ["C", 0.6667, 0.6667, 0.2278], ["C", 0.8333, 0.0, 0.2278], ["C", 0.6667, 0.1667, 0.2278], ["C", 0.8333, 0.5, 0.2278], ["C", 0.0, 0.8333, 0.2278], ["C", 0.0, 0.3333, 0.2278], ["H", 0.1667, 0.6667, 0.2506], ["H", 0.3333, 0.0, 0.2506], ["H", 0.1667, 0.1667, 0.2506], ["H", 0.3333, 0.5, 0.2506], ["H", 0.5, 0.8333, 0.2506], ["H", 0.5, 0.3333, 0.2506], ["H", 0.6667, 0.6667, 0.2506], ["H", 0.8333, 0.0, 0.2506], ["H", 0.6667, 0.1667, 0.2506], ["H", 0.8333, 0.5, 0.2506], ["H", 0.0, 0.8333, 0.2506], ["H", 0.0, 0.3333, 0.2506], ["O", 0.3902, 0.1245, 0.67], ["O", 0.1627, 0.7188, 0.9013], ["N", 0.4186, 0.8052, 0.6778], ["O", 0.152, 0.3247, 0.9639], ["B", 0.0143, 0.7741, 0.9516], ["O", 0.6565, 0.3277, 0.6183], ["O", 0.5503, 0.3615, 0.9238], ["N", 0.4358, 0.7471, 0.7472], ["N", 0.6298, 0.6052, 0.7687], ["O", 0.9321, 0.4983, 0.9089], ["O", 0.3714, 0.6534, 0.8132], ["In", 0.5523, 0.7405, 0.7833], ["In", 0.8481, 0.8522, 0.8229], ["O", 0.5104, 0.4703, 0.9648], ["In", 0.3554, 0.8875, 0.7544], ["N", 0.7074, 0.4585, 0.6755], ["B", 0.9956, 0.3961, 0.8482], ["In", 0.375, 0.1412, 0.7143], ["O", 0.4112, 0.3609, 0.7159], ["B", 0.3947, 0.6098, 0.8404], ["O", 0.8877, 0.7787, 0.782], ["In", 0.2274, 0.3323, 0.6909], ["O", 0.3108, 0.042, 0.8512], ["O", 0.1718, 0.4814, 0.7065], ["B", 0.5673, 0.0167, 0.8962], ["O", 0.2536, 0.8806, 0.7964], ["O", 0.7737, 0.9869, 0.735], ["O", 0.0024, 0.507, 0.6198], ["O", 0.1445, 0.4856, 0.9067], ["N", 0.7898, 0.2592, 0.7376], ["N", 0.833, 0.6343, 0.7376], ["O", 0.4694, 0.4832, 0.6136], ["O", 0.01, 0.0038, 0.6182], ["O", 0.6589, 0.2042, 0.8287], ["O", 0.1463, 0.8272, 0.9653], ["O", 0.0936, 0.8688, 0.875], ["N", 0.1019, 0.6095, 0.7645], ["In", 0.9887, 0.3494, 0.9411], ["In", 0.1783, 0.1678, 0.941], ["In", 0.7389, 0.503, 0.9007], ["O", 0.8574, 0.3289, 0.8599], ["In", 0.0124, 0.7845, 0.7112], ["O", 0.0948, 0.2036, 0.7314], ["O", 0.6449, 0.7196, 0.6901], ["B", 0.0957, 0.8044, 0.8997], ["N", 0.6253, 0.338, 0.8681], ["In", 0.2479, 0.3934, 0.883], ["O", 0.3424, 0.6183, 0.6193], ["In", 0.423, 0.1973, 0.8911], ["In", 0.2406, 0.5395, 0.7479], ["O", 0.1928, 0.3565, 0.6169], ["O", 0.3352, 0.1669, 0.9655], ["O", 0.5341, 0.0375, 0.7792], ["O", 0.8814, 0.6953, 0.9643], ["In", 0.88, 0.4659, 0.758], ["In", 0.4347, 0.0868, 0.8124], ["In", 0.641, 0.7522, 0.8772], ["B", 0.8384, 0.4534, 0.6785], ["B", 0.0781, 0.5691, 0.9045], ["B", 0.1416, 0.2328, 0.7586], ["In", 0.8795, 0.1369, 0.8733], ["O", 0.0899, 0.1283, 0.781], ["O", 0.4914, 0.9928, 0.6196], ["O", 0.4428, 0.0115, 0.905], ["B", 0.7637, 0.3029, 0.8083], ["O", 0.9986, 0.5052, 0.966], ["O", 0.5083, 0.0111, 0.9657], ["O", 0.8303, 0.1716, 0.9658], ["B", 0.783, 0.6763, 0.7632], ["O", 0.0678, 0.5359, 0.841], ["N", 0.3668, 0.4627, 0.8448], ["O", 0.3267, 0.6709, 0.9634], ["O", 0.6617, 0.1167, 0.8766], ["B", 0.6958, 0.2526, 0.8586], ["In", 0.5852, 0.8553, 0.7121], ["In", 0.2051, 0.6536, 0.6817], ["O", 0.8422, 0.1596, 0.6185], ["O", 0.6721, 0.834, 0.6214], ["In", 0.191, 0.0258, 0.6438], ["O", 0.1587, 0.8364, 0.62], ["In", 0.5242, 0.0245, 0.6618], ["O", 0.5448, 0.0761, 0.7169], ["O", 0.0583, 0.3056, 0.8505], ["O", 0.8515, 0.3341, 0.6748], ["O", 0.7089, 0.0142, 0.6758], ["In", 0.8835, 0.1752, 0.707], ["O", 0.8095, 0.663, 0.6171], ["N", 0.2331, 0.2052, 0.8984], ["O", 0.3402, 0.1852, 0.6177], ["O", 0.6521, 0.8255, 0.9647], ["O", 0.4421, 0.7065, 0.8623], ["N", 0.9856, 0.6034, 0.6825], ["In", 0.8552, 0.0006, 0.6467], ["In", 0.6461, 0.5436, 0.7086], ["In", 0.9917, 0.334, 0.6428], ["O", 0.7257, 0.9226, 0.8001], ["In", 0.526, 0.3616, 0.6458], ["O", 0.7559, 0.4211, 0.8], ["B", 0.6384, 0.2048, 0.732], ["O", 0.6872, 0.6582, 0.8392], ["N", 0.2065, 0.9486, 0.7356], ["In", 0.5879, 0.4401, 0.8307], ["In", 0.5162, 0.6989, 0.6537], ["O", 0.0247, 0.883, 0.6709], ["N", 0.4232, 0.2756, 0.8036], ["In", 0.4696, 0.3858, 0.7636], ["O", 0.6532, 0.35, 0.9666], ["B", 0.1623, 0.9535, 0.8513], ["In", 0.1061, 0.9398, 0.7777], ["In", 0.1705, 0.6548, 0.8063], ["In", 0.4011, 0.8469, 0.9386], ["N", 0.3735, 0.4613, 0.6579], ["B", 0.3355, 0.4682, 0.6274], ["O", 0.9934, 0.0063, 0.9639], ["O", 0.8643, 0.2728, 0.798], ["In", 0.2418, 0.3088, 0.8128], ["O", 0.6011, 0.9189, 0.9089], ["N", 0.2544, 0.3746, 0.769], ["O", 0.7207, 0.6792, 0.9066], ["O", 0.0238, 0.8123, 0.9229], ["N", 0.0211, 0.1916, 0.6712], ["O", 0.5694, 0.279, 0.7408], ["B", 0.5621, 0.3866, 0.9526], ["O", 0.8204, 0.9375, 0.8609], ["In", 0.9645, 0.6844, 0.6431], ["In", 0.7999, 0.9892, 0.9422], ["In", 0.7531, 0.0873, 0.7718], ["O", 0.9352, 0.1604, 0.9153], ["O", 0.0773, 0.9461, 0.8281]]}, "definitions": "The barrier for holes is the channel's valence edge less the insulator's, and that for electrons is the insulator's conduction edge less the channel's. By our own rule, the glass's valence edge passes over one filled level for every 20 anions, which in oxides usually puts it 0.2 to 0.7 eV under the highest, and with nitrogen can put it further. Its conduction edge passes over up to as many empty levels that are spread over fewer than ten atoms.", "notes_on_the_results": {"known_limit": "Against 12 measured cases on GaN and SiC, ten of this method's conduction edges were within about 0.8 eV, as often high as low. MgO's was about 3 eV too low, and that of an oxide of Al and Ti 1.5 eV too high. So a change in the barrier for electrons between insulators was no better than predicting none. "}, "run_times": ["r²SCAN and HSE06 on the channel's crystal (8 atoms): 8 s on 16 vCPUs (Intel Xeon).", "melt, quench and vibrations of the glass with PET-MAD, 6 runs (125 atoms): 2,377 to 2,648 s each on 4 vCPUs (AMD EPYC).", "r²SCAN relaxation of the glass in the DFT code, 6 runs (125 atoms): 367 to 990 s each on 16 vCPUs (AMD EPYC, Intel Xeon).", "levels of the glass in the DFT code, once with HSE06 and twice with dielectric-dependent PBE0, 5 runs (125 atoms): 336 to 1,055 s each on 16 vCPUs (AMD EPYC, Intel Xeon).", "melt and quench of the insulator on the channel with PET-MAD, 10 runs (297 atoms): 1,058 to 1,711 s each on 16 vCPUs (AMD EPYC, Intel Xeon).", "r²SCAN relaxation of the stack in the DFT code, 10 runs (393 atoms): 274 to 633 s each on 16 vCPUs (AMD EPYC, Intel Xeon)."]}